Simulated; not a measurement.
{"title": "The residual resistivity of amorphous Ta54Al36C10", "composition, at.%": {"Ta": 54.3, "Al": 35.7, "C": 10.0}, "series": ["The residual resistivity of amorphous Ta–Al–C with Ta:Al about 3:2", "The residual resistivity of amorphous Ta–Al–C with about 10 at.% C"], "method": "The Kubo–Greenwood formula, summed by our own script on the levels and velocities of plane-wave PAW DFT in VASP 6.6.1, in r²SCAN, PBEsol and LDA, all on structures that PBEsol relaxed at 520 eV on 2×2×2 k-points. Each method has one self-consistent run on each cell, on 8 other inequivalent k-points, at 400 eV, with a Gaussian smearing of 0.1 eV and the PBE PAW datasets C, Al and Ta. The runs have no spin, and no moments were tried. A periodic cell conducts perfectly by itself, so each one's conductivity, as a mean over directions, was summed with an added scattering rate η of 0.1 to 0.5 eV (a Lorentzian's half width), and fitted to 1/(ρ + aη) + cη. The result is the cells' mean ρ, and the extrapolation is our own. The atoms are at rest, so it leaves out phonons, as well as grain boundaries, surfaces, spin–orbit coupling and localisation beyond the cell.", "structures found by": "Three glasses of 140 atoms in a cube were quenched on the learned potential PET-MAD-XS, which has no spin, with every mass set to 40 u. Each random packing was held at 4200 K for 4 ps, cooled to 1260 K at a fixed volume, in 20 ps, and then further at zero pressure. The learned potential PET-MAD relaxed its atoms, and PBEsol then relaxed those and its volume. That is a far faster quench than any real one, and a deposited film may be less dense, differently ordered, partly crystalline or of several phases.", "our tests": "We haven't tested the size of the glass's cell, or the speed of its quench.", "lab check": "This method missed its lab check on glasses. r²SCAN (or PBEsol, for one with moments) was off by a factor of 1.5 on average, where our limit for passing is 1.35, against the measured resistivities of 14 amorphous alloys of transition metals with Si, Al or N. It was too low for 12 of them, and sevenfold too low for the richest in Si. It also put two of Ti with Si in the wrong order, among three pairs that differ only in composition. All were of two elements, only one had N, and none had Cu, Ru, Rh, Ir, B, C, O or two transition metals.", "results": {"r²SCAN": {"the residual resistivity, in µΩ·cm": 195, "the same from each cell alone, µΩ·cm": [196, 191, 198], "the same from η of 0.2 to 0.6 eV, µΩ·cm": 194, "states at the Fermi level, per eV and atom": 0.49}, "PBEsol": {"the residual resistivity, in µΩ·cm": 184, "the same from each cell alone, µΩ·cm": [186, 181, 186], "the same from η of 0.2 to 0.6 eV, µΩ·cm": 183, "states at the Fermi level, per eV and atom": 0.54}, "LDA": {"the residual resistivity, in µΩ·cm": 182, "the same from each cell alone, µΩ·cm": [184, 179, 182], "the same from η of 0.2 to 0.6 eV, µΩ·cm": 180, "states at the Fermi level, per eV and atom": 0.55}}, "the methods' range, as % of their mean": 7, "each element's rough share of the states at the Fermi level within the atoms' spheres, in r²SCAN, %": {"Ta": 94, "Al": 5, "C": 2}, "the relaxed cells, in PBEsol": {"density, g/cm³": 11.4, "shortest and typical distance from an atom of the first element to the nearest of the second, Å": {"C–C": [2.71, 3.2], "C–Al": [1.91, 2.46], "C–Ta": [2.06, 2.12], "Al–Al": [2.43, 2.6], "Al–Ta": [2.53, 2.7], "Ta–Ta": [2.56, 2.77]}}, "the first cell": {"vectors, Å": [[13.085, 0.0, 0.0], [0.0, 13.085, 0.0], [0.0, 0.0, 13.085]], "atoms, Å": [["C", 4.04, 3.88, 7.76], ["C", 8.0, 8.59, 1.55], ["C", 5.86, 7.45, 11.89], ["C", 3.31, 8.68, 12.76], ["C", 2.93, 3.96, 1.37], ["C", 9.73, 11.07, 0.22], ["C", 1.84, 12.11, 10.76], ["C", 12.75, 7.38, 12.12], ["C", 11.61, 10.04, 5.29], ["C", 5.35, 2.43, 10.2], ["C", 0.77, 6.4, 1.72], ["C", 11.11, 10.87, 10.87], ["C", 10.13, 7.64, 4.43], ["C", 5.57, 7.49, 6.77], ["Al", 0.61, 9.77, 8.06], ["Al", 4.95, 12.51, 9.25], ["Al", 2.92, 10.12, 6.45], ["Al", 2.25, 10.87, 3.86], ["Al", 12.19, 2.99, 9.98], ["Al", 5.0, 6.34, 3.52], ["Al", 10.06, 8.95, 0.96], ["Al", 2.65, 0.87, 8.1], ["Al", 11.73, 3.27, 5.11], ["Al", 6.11, 12.76, 12.91], ["Al", 3.39, 4.89, 4.88], ["Al", 8.66, 12.81, 12.34], ["Al", 10.82, 3.11, 7.58], ["Al", 1.97, 5.68, 10.13], ["Al", 0.93, 4.14, 5.49], ["Al", 6.87, 2.47, 6.23], ["Al", 12.65, 2.61, 2.38], ["Al", 4.87, 6.9, 8.55], ["Al", 8.4, 10.04, 8.6], ["Al", 5.11, 2.67, 12.31], ["Al", 8.57, 0.7, 5.51], ["Al", 12.46, 11.74, 4.24], ["Al", 3.29, 0.35, 4.35], ["Al", 4.22, 12.43, 6.76], ["Al", 7.95, 0.2, 1.73], ["Al", 8.72, 1.62, 8.45], ["Al", 11.57, 6.73, 9.14], ["Al", 10.21, 3.55, 3.02], ["Al", 11.19, 4.31, 0.69], ["Al", 7.87, 4.62, 7.88], ["Al", 6.91, 4.66, 4.07], ["Al", 9.98, 11.26, 4.88], ["Al", 8.08, 4.23, 1.63], ["Al", 9.45, 12.19, 7.29], ["Al", 4.42, 10.18, 10.17], ["Al", 5.89, 0.28, 4.8], ["Al", 7.75, 10.2, 6.07], ["Al", 2.22, 12.95, 2.02], ["Al", 12.65, 1.88, 12.63], ["Al", 0.46, 7.31, 7.37], ["Al", 10.12, 5.82, 7.29], ["Al", 2.96, 2.53, 6.16], ["Al", 3.63, 12.24, 12.81], ["Al", 6.07, 9.16, 2.34], ["Al", 3.68, 8.69, 3.33], ["Al", 1.34, 6.64, 4.92], ["Al", 1.47, 3.3, 11.38], ["Al", 12.46, 0.11, 1.79], ["Al", 2.27, 3.21, 8.89], ["Al", 12.92, 10.61, 1.58], ["Ta", 2.15, 10.02, 11.4], ["Ta", 3.89, 7.41, 11.08], ["Ta", 4.77, 11.51, 2.24], ["Ta", 0.54, 1.19, 4.55], ["Ta", 7.58, 2.23, 13.08], ["Ta", 0.48, 9.26, 5.43], ["Ta", 7.51, 7.55, 7.51], ["Ta", 11.12, 9.39, 9.31], ["Ta", 5.1, 2.06, 8.1], ["Ta", 11.43, 9.03, 3.4], ["Ta", 7.28, 6.69, 2.17], ["Ta", 11.28, 12.33, 12.46], ["Ta", 9.1, 3.61, 5.46], ["Ta", 8.52, 6.45, 5.17], ["Ta", 5.51, 5.1, 6.64], ["Ta", 5.18, 9.79, 12.74], ["Ta", 4.97, 2.75, 4.28], ["Ta", 2.51, 11.47, 8.87], ["Ta", 6.35, 8.15, 4.91], ["Ta", 12.85, 11.48, 9.91], ["Ta", 11.57, 0.63, 8.77], ["Ta", 12.53, 5.34, 11.43], ["Ta", 3.48, 1.3, 10.7], ["Ta", 6.88, 6.03, 10.16], ["Ta", 10.42, 0.86, 3.52], ["Ta", 4.6, 7.25, 0.8], ["Ta", 9.79, 1.94, 11.16], ["Ta", 1.0, 12.38, 12.66], ["Ta", 5.12, 4.02, 1.81], ["Ta", 13.01, 4.8, 8.13], ["Ta", 1.18, 12.37, 6.42], ["Ta", 6.94, 11.24, 10.67], ["Ta", 7.31, 3.44, 10.42], ["Ta", 10.22, 8.67, 6.33], ["Ta", 7.74, 7.81, 12.68], ["Ta", 2.66, 1.99, 0.36], ["Ta", 0.96, 8.32, 2.8], ["Ta", 0.86, 0.9, 10.19], ["Ta", 6.5, 8.66, 10.11], ["Ta", 7.55, 11.62, 3.67], ["Ta", 5.18, 10.66, 4.89], ["Ta", 9.97, 4.63, 9.83], ["Ta", 12.0, 6.95, 0.98], ["Ta", 2.83, 8.54, 8.67], ["Ta", 6.89, 12.58, 7.46], ["Ta", 0.87, 4.42, 0.73], ["Ta", 11.81, 11.17, 7.05], ["Ta", 12.45, 9.57, 12.13], ["Ta", 1.64, 7.31, 13.02], ["Ta", 2.61, 5.41, 7.42], ["Ta", 11.35, 0.69, 6.05], ["Ta", 9.64, 12.29, 9.87], ["Ta", 10.14, 1.69, 0.91], ["Ta", 7.74, 10.62, 0.9], ["Ta", 9.97, 6.3, 2.75], ["Ta", 6.93, 0.85, 10.43], ["Ta", 3.7, 7.52, 5.92], ["Ta", 9.0, 5.11, 12.28], ["Ta", 3.34, 4.91, 12.58], ["Ta", 2.46, 2.85, 3.1], ["Ta", 11.72, 6.44, 5.26], ["Ta", 0.31, 2.17, 7.32], ["Ta", 7.6, 2.14, 3.44], ["Ta", 4.53, 4.38, 9.9], ["Ta", 6.15, 5.24, 12.6], ["Ta", 10.58, 7.38, 11.69], ["Ta", 8.65, 9.03, 3.53], ["Ta", 2.5, 10.07, 1.1], ["Ta", 5.42, 9.72, 7.59], ["Ta", 9.09, 7.49, 9.61], ["Ta", 5.09, 1.18, 2.01], ["Ta", 0.49, 7.97, 10.24], ["Ta", 9.27, 9.98, 11.5], ["Ta", 10.26, 11.53, 2.17], ["Ta", 2.66, 5.85, 2.41], ["Ta", 12.71, 5.19, 3.17]]}, "run_times": ["melting and quenching, on the learned potential PET-MAD-XS, 3 runs (140 atoms): 1,067 to 1,094 s each on 4 vCPUs (AMD EPYC).", "relaxations with the learned potential PET-MAD, and not DFT, 3 runs (140 atoms): 36 to 68 s each on 4 vCPUs (AMD EPYC).", "PBEsol relaxation, in VASP, 3 runs (140 atoms): 1,523 to 2,398 s each on 32 vCPUs (AMD EPYC).", "r²SCAN single point with optical matrix elements, in VASP, 3 runs (140 atoms): 658 to 811 s each on 32 vCPUs (AMD EPYC, Intel Xeon).", "PBEsol single point with optical matrix elements, in VASP, 3 runs (140 atoms): 348 to 850 s each on 32 vCPUs (AMD EPYC, Intel Xeon).", "LDA single point with optical matrix elements, in VASP, 3 runs (140 atoms): 461 to 539 s each on 32 vCPUs (AMD EPYC, Intel Xeon)."]}